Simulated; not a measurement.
{"formula": "NaGaH4", "space_group": "Cmcm", "property": "relaxed structure and formation energy", "method": {"name": "r²SCAN", "program": "dft", "known_error": "On compounds other than oxides and halides in our tests, it missed measured formation enthalpies by 0.06 eV per atom and volumes by 1.6% on average. Its competing phases and elements may have used any of our builds. Put on one zero, their energies agreed within 0.13 meV per atom in nine of ten, but about one magnetic run in fifty ended in another state."}, "notes": ["A learned potential took the relaxation's first steps, and DFT finished it. No distortion of lower symmetry was looked for, except any that an order of spins or orbitals brings, so the crystal may be unstable against one.", "The hull is built from a list of measured and predicted phases of these elements, in the same method. Most of those were relaxed by a learned potential and then loosely by DFT, which in a few left the potential's cell as it was.", "The formation energy leaves out zero-point energy, which matters with so much hydrogen.", "A label such as H1 counts that element's sites, in the structure's order.", "The formation energy is relative to bcc Na, α-Ga and H₂ molecules.", "The gap in r²SCAN is typically 20 to 30% too narrow, by our tests."], "structure": {"cell": {"a": 6.988, "b": 6.335, "c": 7.046}, "sites": [["Na", "4c", 0, 0.1545, 0.25], ["Ga", "4c", 0, 0.6572, 0.25], ["H", "8f", 0, 0.1924, 0.5709], ["H", "8g", 0.183, 0.51, 0.25]], "relaxed_in": "r²SCAN", "before_relaxation": {"source": "a measured one from the Crystallography Open Database", "space_group": "Cmcm", "cell": {"a": 7.024, "b": 6.458, "c": 7.046}, "sites": [["Na", "4c", 0, 0.1466, 0.25], ["Ga", "4c", 0, 0.661, 0.25], ["H", "8f", 0, 0.1911, 0.572], ["H", "8g", 0.1871, 0.5127, 0.25]]}}, "values": {"formation_energy_eV_per_atom": -0.165, "energy_above_hull_meV_per_atom": 0, "cohesive_energy_eV_per_atom": 2.37, "band_gap_eV": 5.33, "gap_is_direct": false, "least_direct_gap_eV": 5.55, "density_g_per_cm3": 2.06, "volume_Å3_per_atom": 13.0, "magnetic_order": "none", "dimensions_of_bonding": 3, "is_polar": false, "nearest_neighbours_Å": {"Ga–H": 1.58, "Na–H": 2.27}, "neighbours": {"Na": "8 H at 2.27 to 2.59 Å", "Ga": "4 H at 1.58 Å [GaH₄ tetrahedron]", "H1": "1 Ga at 1.58 Å and 2 Na at 2.27 and 2.53 Å", "H2": "1 Ga at 1.58 Å and 2 Na at 2.40 and 2.59 Å"}, "shortest_distances_of_other_pairs_Å": {"Na–Ga": 3.15}, "lowest_mixture_of_other_formulas": [{"formula": "NaGaH3", "space_group": "P2_1/c", "share_of_atoms": 0.833, "formation_energy_eV_per_atom": -0.178, "structure_is_from": "Alexandria"}, {"formula": "H2", "share_of_atoms": 0.167}], "energy_above_that_mixture_meV_per_atom": -17}, "measured": ["Measured at 80 K: a = 7.024 Å, b = 6.458 Å and c = 7.046 Å (Kristallografiya 36, 57, 1991; COD 1536153). The relaxed volume is 2.4% smaller. In the measured cell, the relaxed fractional coordinates put every atom within 0.06 Å of its measured place.", "Measured: volume 13.32 Å³/atom (diffraction)."], "notes_on_the_results": {"notes": ["Through its 8 H, Na shares edges with 2 Na and 2 Ga, and corners with 4 Na and 4 Ga. Through its 4 H, Ga shares edges with 2 Na, and corners with 4 Na.", "Another structure of this formula, one built by analogy with a form of KGaH₄, in space group Pnma, lies 5 meV per atom above the crystal, which counts as a tie, and its volume is about 8% smaller.", "The relaxed crystal is itself among the listed phases, one from the Materials Project, and the Materials Project or the COD lists a sample in its space group.", "No moments survive from a start with parallel spins.", "The band gap is indirect, from Γ to the zone-boundary point k = (1, 0, 0). The least direct gap lies at a point near k = (0.09, 0, 0). Here k is in the reciprocal axes of the conventional cell."]}, "run_times": {"relaxation_and_ground_state": ["r²SCAN single point, 2 runs (12 atoms): 7 s (72 k-points, spin-polarised) and 8 s (256 k-points) on 4 vCPUs (AMD EPYC).", "r²SCAN relaxation (12 atoms, 72 k-points, 6 steps): 8 s on 4 vCPUs (AMD EPYC).", "r²SCAN single point with band energies, 3 runs (12 atoms, 72 k-points): from 6 s (bands at 9 k-points) to 7 s (bands at 10 k-points) on 4 vCPUs (AMD EPYC), summing to 20 s.", "Together these used 2.9 vCPU-minutes."]}}